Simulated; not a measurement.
{"formula": "V4MoSn", "space_group": "P4/mmm", "property": "relaxed structure and formation energy", "method": {"name": "r²SCAN", "program": "dft", "known_error": "On magnetic metals in our tests, it missed measured formation enthalpies by 0.08 eV per atom and volumes by 2% on average. Its competing phases and elements may have used any of our builds. Put on one zero, their energies agreed within 0.13 meV per atom in nine of ten, but about one magnetic run in fifty ended in another state."}, "notes": ["A learned potential took the relaxation's first steps, and DFT finished it. No distortion of lower symmetry was looked for, except any that an order of spins or orbitals brings, so the crystal may be unstable against one.", "The values with spin–orbit coupling rest on a further run, with no atom moved and the spins started along c. All the others leave it out.", "The hull is built from a list of measured and predicted phases of these elements, in the same method. Most of those were relaxed by a learned potential and then loosely by DFT, which in a few left the potential's cell as it was.", "In our tests the cohesive energies of 22 transition metals missed by 0.4 eV per atom on average, and a compound carries its elements' errors in proportion.", "The states at the Fermi level are averaged over about 0.1 eV.", "A label such as V1 counts that element's sites, in the structure's order.", "The formation energy is relative to bcc V, bcc Mo and grey Sn.", "Our list of phases has no other structure of this formula, so none was compared.", "r²SCAN puts grey tin, the reference for Sn, about 0.1 eV per atom too far below white tin, the metal (against the real difference in Mehl et al., arXiv:2010.07168). So a metal's formation energy can be about 0.1 eV too high for each Sn atom, as our fit to measured intermetallics also finds, with a wide scatter. That changes its energy above the hull only where elemental Sn is a competing phase.", "r²SCAN can give a metal moments that are too large, or that the real one lacks, and can choose the wrong order.", "r²SCAN's large moments on V made several metals' volumes over 5% too large in our tests."], "values": {"formation_energy_eV_per_atom": -0.051, "energy_above_hull_meV_per_atom": 90, "cohesive_energy_eV_per_atom": 4.65, "band_gap_eV": 0.0, "states_at_fermi_level_per_eV_per_atom": 0.61, "unenhanced_sommerfeld_coefficient_mJ_per_K2_per_mol_of_atoms": 1.43, "density_g_per_cm3": 7.62, "volume_Å3_per_atom": 15.2, "magnetic_order": "antiferromagnetic", "kind_of_order_is_decided_in_this_method": true, "net_moment_μB_per_formula_unit": 0.0, "formation_energy_with_spin_orbit_eV_per_atom": -0.051, "band_gap_with_spin_orbit_eV": 0.0, "states_at_fermi_level_with_spin_orbit_per_eV_per_atom": 0.61, "dimensions_of_bonding": 3, "is_polar": false, "nearest_neighbours_Å": {"V–V": 2.61, "V–Mo": 2.69, "V–Sn": 2.83}, "neighbours": {"V1": "8 V (4 at 2.61 and 4 at 3.15 Å), 4 Sn at 2.83 Å and 1 Mo at 2.85 Å", "V2": "9 V (4 at 2.61, 1 at 3.00 and 4 at 3.15 Å), 4 Mo at 2.69 Å and 1 Sn at 3.09 Å", "Mo": "10 V (8 at 2.69 and 2 at 2.85 Å) and 4 Mo at 3.15 Å", "Sn": "10 V (8 at 2.83 and 2 at 3.09 Å) and 4 Sn at 3.15 Å"}, "lowest_mixture_of_other_formulas": [{"formula": "V3Mo2", "space_group": "R-3m", "share_of_atoms": 0.417, "formation_energy_eV_per_atom": -0.121, "structure_is_by_analogy": true}, {"formula": "V3Sn", "space_group": "Pm-3n", "share_of_atoms": 0.333, "formation_energy_eV_per_atom": -0.147, "structure_is_from": "the Materials Project"}, {"formula": "V2Sn", "space_group": "I4/mmm", "share_of_atoms": 0.25, "formation_energy_eV_per_atom": -0.17, "structure_is_from": "OQMD"}], "energy_above_that_mixture_meV_per_atom": 90}, "structure": {"cell": {"a": 3.152, "c": 9.176}, "sites": [["V", "2g", 0, 0, 0.3106], ["V", "2h", 0.5, 0.5, 0.1635], ["Mo", "1a", 0, 0, 0], ["Sn", "1d", 0.5, 0.5, 0.5]], "relaxed_in": "r²SCAN", "before_relaxation": {"source": "a calculated one from the Open Quantum Materials Database", "space_group": "P4/mmm", "cell": {"a": 3.156, "c": 8.988}, "sites": [["V", "2g", 0, 0, 0.3089], ["V", "2h", 0.5, 0.5, 0.169], ["Mo", "1a", 0, 0, 0], ["Sn", "1d", 0.5, 0.5, 0.5]]}}, "run_times": {"relaxation_and_ground_state": ["The learned potential PET-OMat, first guess at the structure, which DFT may not use (6 atoms): 9 s on 4 vCPUs (AMD EPYC).", "r²SCAN single point, 28 runs: from 5 s (6 atoms, 100 k-points, spin-polarised) to 58 s (12 atoms, 200 k-points, spin-polarised, light settings) on 4 vCPUs (AMD EPYC), summing to 9.2 min.", "r²SCAN single point (12 atoms, 486 k-points, spin-polarised): 16 s on 16 vCPUs (AMD EPYC).", "r²SCAN relaxation, 3 runs (spin-polarised): from 11 s (6 atoms, 432 k-points, 5 steps) to 17 s (12 atoms, 216 k-points, 7 steps) on 16 vCPUs (AMD EPYC), summing to 41 s.", "r²SCAN single point, 7 runs (spin-polarised, light settings): from 21 s (6 atoms, 384 k-points) to 6.8 min (12 atoms, 192 k-points) on 4 vCPUs (AMD EPYC), summing to 19 min.", "r²SCAN single point, 4 runs (12 atoms, spin-polarised, light settings): from 70 s (192 k-points) to 2.3 min (200 k-points) on 16 vCPUs (AMD EPYC), summing to 6.2 min.", "r²SCAN single point with band energies (12 atoms, 486 k-points, bands at 126 k-points, spin-polarised): 22 s on 16 vCPUs (AMD EPYC).", "r²SCAN single point with density of states (12 atoms, 128 k-points, 1,024-point k-mesh for the density of states, spin-polarised): 21 s on 16 vCPUs (AMD EPYC).", "r²SCAN+SOC single point with density of states (12 atoms, 128 k-points, 1,024-point k-mesh for the density of states): 44 s on 16 vCPUs (AMD EPYC).", "Together these used 4.2 vCPU-hours."]}}